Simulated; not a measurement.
{"property": "core-level binding energies and their shifts (XPS)", "surface": "Si₀.₅Ge₀.₅(100)-(2×1), with one Cl on each dimer atom", "species": "Hf(NMe2)4 (tetrakis(dimethylamido)hafnium), after a reaction on the surface. It has become C8H24ClHfN4 (with Cl from the slab, bonded to the surface's Si). Within the slab 1 Si–Cl bond opened.", "structure_from": "r²SCAN+rVV10 in our DFT code relaxed it, after a search with a learned potential. That search was for the whole adsorbate and met this product on the way, so other products may lie lower, and the barrier to it wasn't calculated. In that functional it lies at -1.11 eV from the clean slab and the free adsorbate.", "series": ["Core levels of the products of the adsorption of compounds of Hf on Si₀.₅Ge₀.₅(100)-(2×1), with one Cl on each dimer atom, changing the ligands", "Core levels of the products of the adsorption of the compounds M(NMe2)4 on Si₀.₅Ge₀.₅(100)-(2×1), with one Cl on each dimer atom, changing the central atom M", "Core levels of the products of the adsorption of Hf(NMe2)4 on Si₀.₅Ge₀.₅(100), changing how the surface is ended"], "slab": "The slab was cut from the bulk crystal, with 7 atomic layers and an H-capped back. The lowest 2 layers and their H are held. Here its cell has 28 Si, 28 Ge, 40 H, 8 Cl, Hf, 8 C and 4 N in all, on 1.22 nm², which makes 0.82 of the added species per nm². The alloy is one random arrangement, with each layer half Ge and every dimer Si–Ge, whereas Ge gathers at a real face.", "definition": "A binding energy is the energy that takes one electron out of that atom's core shell, with the other electrons relaxed and the nuclei held, as in the main line of an X-ray photoelectron spectrum (XPS). It counts from the clean face's vacuum level, with the substrate's own lines held where they are on the clean face, as spectra are aligned in practice. A measured spectrum counts from the sample's Fermi level, and so lies several eV lower, so it's the distances between the lines here, the substrate's included, that compare with one. A shift is this line less the other, so that a positive one is a higher binding energy. Its initial-state part is the change in the depth of the shell's Kohn–Sham level without a hole, and its final-state part is the rest, which is negative where the hole is better screened. Satellites, multiplets and vibrations are left out.", "method": "Plane-wave PAW DFT in VASP 6.6.1, in r²SCAN, HSE06 and PBEsol, all on that one structure, with a cutoff of 450 eV, real-space projectors, Gaussian smearing of 0.05 eV, a shifted 2×2 mesh, and the Coulomb kernel cut off across the vacuum. The PAW files are Si_GW, Ge_d, H, Cl_GW, Hf_sv_GW, C and N_GW. Each energy is the difference of two self-consistent total energies, with and without the hole (ΔSCF). The hole is spherical and has no spin, and the rest of the core is frozen. The runs have no spin. The electron leaves the slab. Our own classical correction turns the thin slab, with a hole in every cell, into a thick solid with one hole. It treats the hole as a charge in a layered dielectric (after Komsa and Pasquarello, Phys. Rev. Lett. 110, 095505, 2013), whose permittivity is the slab's own answer to a field in r²SCAN. With a hole the bands' fillings are held, with few or no empty bands, so VASP's warnings of too few bands and of their order are expected. The energy is minimised until a step gains under 3 meV, or for at most 16 steps (twice, if those still gain over 30), in PBEsol from the ground state's orbitals, and then in each other functional from the last one's. That aims at the state which grows out of the ground state, though where the hole pulls an empty level down, electrons can drift into it. Ge's 3d shell is in the valence, so a hole in its 3p shell stands in for one in 3d. HSE06 took one point of that mesh, plus r²SCAN's change from there to the whole mesh. Charges are Bader's, from critic2, and count the hole's own. They're only a rough guide to a shift, since a hole makes its atom's basin swell, and the border between two atoms of one element moves easily. So a species' gain of Bader electrons overstates what the hole draws from the slab, most of all where its atom is bonded to the surface. A bond here is a distance within about 0.4 Å of the sum of two covalent radii.", "scale": "The calculation gives only differences, so each functional is made to match one measured line of each element, which no shift depends on: Hf 4f7/2 at 14.2 eV from the Fermi level in hafnium (as given by the X-Ray Data Booklet), with HSE06 made to match r²SCAN on HfCl4 gas instead; N 1s at 405.52 eV in NH3 gas (as given by Jana and Herbert, 2023); C 1s at 290.84 eV in CH4 gas (as given by Wang and Chong, 2025); Si 2p3/2 at 107.1 eV in SiH4 gas (our estimate from the 107.3 eV that Ozaki et al., 2016 give for Si 2p, which we take for the doublet's centre); Cl 2p3/2 at 207.39 eV in HCl gas (as given by Beach, 1985); Ge 3d5/2 at 36.85 eV in GeH4 gas (our estimate from the unresolved doublet's 36.9 eV in Perry and Jolly, 1973, on a later calibration). ", "known_errors": "Our lab check was on bare and ended faces of Si, Ge, diamond and SiC, small organic molecules on Si and Ge, and bare III–V faces. r²SCAN missed 31 measured shifts between two lines of one element in one sample by 0.12 eV on average, or 25% of their mean size (HSE06 by 0.12 eV and PBEsol by 0.14 eV), and by 0.6 at most, and had the right sign in 24 of the 25 of 0.2 eV or more. It missed 6 distances between lines of unlike elements by 0.17 eV on average, or 0.06% (HSE06 by 0.16 eV and PBEsol by 0.24 eV), and by 0.3 at most. In a change of those from one species or surface to another it missed by 0.23 eV, or 25% of the changes' mean size. That met our own marks. It had no case like this one, with such a species on this sort of substrate, so these values' errors may be larger. A transition metal's own line in a compound is less sure: r²SCAN missed 6 measured shifts of Ti, Cr, Fe and Co between gases by 0.45 eV on average, or 18% (HSE06 by 0.30 eV). The scale of Hf is set in a metallic crystal, and carries over to other materials less well. On such scales r²SCAN's binding energies of gases were off from measurements by -0.1 to +0.1 eV for Sn, -1.2 to -0.3 eV for Ti, -1.1 to -0.3 eV for Cr, +0.3 to +0.4 eV for Fe and +0.2 to +0.9 eV for Co (at most 0.3%), and no other element was tested. A distance between such a line and another element's has that error too, and shifts between like compounds should be surer. On the molecules by which we chose the PAW files, r²SCAN's shifts differed on average from those of all-electron PySCF, whose whole core relaxes, by 0.04 eV for Hf (2%; 3 molecules; 0.25 eV in the final-state part alone), 0.04 eV for N (1%; 8 molecules; 0.02 eV in the final-state part alone), 0.05 eV for C (1%; 10 molecules; 0.03 eV in the final-state part alone), 0.18 eV for Si (7%; 6 molecules; 0.11 eV in the final-state part alone), 0.09 eV for Cl (3%; 7 molecules; 0.03 eV in the final-state part alone) and 0.04 eV for Ge (1%; 5 molecules; 0.10 eV in the final-state part alone). In tests on a few insulators and semiconductors, a line moved by 0.03 eV on average and 0.16 at most with the holes twice as far apart, at the same coverage (21 holes, in PBEsol); by 0.03 eV on average and 0.10 at most with a thicker slab (9 holes, in PBEsol); by 0.01 eV on average and 0.08 at most with a finer k-mesh (15 holes, in PBEsol); by 0.03 eV on average and 0.13 at most with a cutoff of 600 eV and exact projectors (9 holes, in r²SCAN). Between our thin slabs of one compound, the distance of the substrate's own lines from each other varies by up to about 0.4 eV (0.7 in SrTiO₃). No shift of a surface species from a free molecule was checked against measurements, and such a one also has the error of the face's vacuum level. The lines are for this coverage, and include the field of the species in the other cells. In three PBEsol tests outside metals, a quarter of the coverage moved a line by 0.14 to 0.37 eV, or 14 to 27% of the species' change to the vacuum level. A line also depends on its structure: bonds 0.02 Å shorter moved one molecule's Hf 4f by 0.22 eV.", "substrate": {"about": "Its own lines are of a hole on one atom near the clean slab's middle, which is only 6 Å under its outermost atoms, moved by their initial-state shifts to the mean of that element's atoms there.", "binding_energy_eV": {"Si 2p3/2": {"r²SCAN": 105.31, "HSE06": 105.43, "PBEsol": 105.36}, "Ge 3d5/2": {"r²SCAN": 34.98, "HSE06": 35.11, "PBEsol": 34.96}}, "standard_deviation_of_those_atoms'_levels_in_r²SCAN_eV": {"Si": 0.14, "Ge": 0.1}, "electronic_permittivity_in_the_slab's_middle_in_r²SCAN": 12.5, "change_of_the_vacuum_level_from_the_clean_face's_in_r²SCAN_eV": -0.75}, "lines": [{"line": "Hf 4f7/2", "atom": "Hf1", "which_is": "Hf in C8H24HfN4, bonded to 4 N, and to Cl of the surface", "atoms_like_it_with_itself": 1, "bond_lengths_ang": {"N": [1.99, 2.03, 2.05, 2.54], "surface Cl": [2.53]}, "height_over_the_clean_face's_outermost_heavy_atom_ang": 1.9, "binding_energy_eV": {"r²SCAN": 20.7, "HSE06": 20.69, "PBEsol": 20.36}, "shifts": [{"from": "free Hf(NMe2)4's Hf bonded to 4 N", "eV": {"r²SCAN": 0.51, "HSE06": 0.5, "PBEsol": 0.44}, "initial-state_part_in_r²SCAN_eV": 1.67, "final-state_part_in_r²SCAN_eV": -1.16}], "in_r²SCAN": {"bader_charge_without_and_with_the_hole_e": [2.32, 2.31], "species'_gain_of_bader_electrons_with_the_hole": 0.22, "correction_for_the_hole's_images_already_included_eV": 3.33}}, {"line": "N 1s", "atom": "N2", "which_is": "N in C8H24HfN4, bonded to 2 C and Hf, and to Si of the surface", "atoms_like_it_with_itself": 1, "bond_lengths_ang": {"C": [1.48, 1.49], "Hf": [2.54], "surface Si": [1.82]}, "height_over_the_clean_face's_outermost_heavy_atom_ang": -0.4, "binding_energy_eV": {"r²SCAN": 404.45, "HSE06": 404.54, "PBEsol": 404.48}, "shifts": [{"from": "free Hf(NMe2)4's N bonded to 2 C and Hf", "eV": {"r²SCAN": 1.49, "HSE06": 1.54, "PBEsol": 1.36}, "initial-state_part_in_r²SCAN_eV": 3.18, "final-state_part_in_r²SCAN_eV": -1.69}], "in_r²SCAN": {"bader_charge_without_and_with_the_hole_e": [-1.5, -1.32], "species'_gain_of_bader_electrons_with_the_hole": 0.24, "correction_for_the_hole's_images_already_included_eV": 2.9}}, {"line": "C 1s", "atom": "C3", "which_is": "C in C8H24HfN4, bonded to 3 H and N", "atoms_like_it_with_itself": 6, "bond_lengths_ang": {"H": [1.09, 1.1, 1.1], "N": [1.44]}, "height_over_the_clean_face's_outermost_heavy_atom_ang": 3.5, "binding_energy_eV": {"r²SCAN": 290.71, "HSE06": 290.71, "PBEsol": 290.67}, "shifts": [{"from": "free Hf(NMe2)4's C bonded to 3 H and N (the mean of 8 such atoms, at 290.92 eV in r²SCAN, which lie from 290.85 to 290.98)", "eV": {"r²SCAN": -0.21, "HSE06": -0.23, "PBEsol": -0.22}, "initial-state_part_in_r²SCAN_eV": 0.79, "final-state_part_in_r²SCAN_eV": -1.0}], "in_r²SCAN": {"bader_charge_without_and_with_the_hole_e": [0.42, -0.71], "species'_gain_of_bader_electrons_with_the_hole": 0.12, "range_of_the_like_atoms'_initial-state_shifts_from_this_one_eV": [-0.33, 0.22], "correction_for_the_hole's_images_already_included_eV": 3.49}}, {"line": "C 1s", "atom": "C4", "which_is": "C in C8H24HfN4, bonded to 3 H and N", "atoms_like_it_with_itself": 2, "bond_lengths_ang": {"H": [1.08, 1.09, 1.1], "N": [1.48]}, "height_over_the_clean_face's_outermost_heavy_atom_ang": -0.3, "binding_energy_eV": {"r²SCAN": 290.58, "HSE06": 290.64, "PBEsol": 290.45}, "shifts": [{"from": "free Hf(NMe2)4's C bonded to 3 H and N (the mean of 8 such atoms, at 290.92 eV in r²SCAN, which lie from 290.85 to 290.98)", "eV": {"r²SCAN": -0.34, "HSE06": -0.3, "PBEsol": -0.44}, "initial-state_part_in_r²SCAN_eV": 1.47, "final-state_part_in_r²SCAN_eV": -1.81}], "in_r²SCAN": {"bader_charge_without_and_with_the_hole_e": [0.24, -0.81], "species'_gain_of_bader_electrons_with_the_hole": 0.17, "range_of_the_like_atoms'_initial-state_shifts_from_this_one_eV": [0.0, 0.18], "correction_for_the_hole's_images_already_included_eV": 2.91}}, {"line": "N 1s", "atom": "N5", "which_is": "N in C8H24HfN4, bonded to 2 C and Hf", "atoms_like_it_with_itself": 3, "bond_lengths_ang": {"C": [1.45, 1.45], "Hf": [2.05]}, "height_over_the_clean_face's_outermost_heavy_atom_ang": 2.7, "binding_energy_eV": {"r²SCAN": 402.75, "HSE06": 402.8, "PBEsol": 402.93}, "shifts": [{"from": "free Hf(NMe2)4's N bonded to 2 C and Hf", "eV": {"r²SCAN": -0.21, "HSE06": -0.2, "PBEsol": -0.2}, "initial-state_part_in_r²SCAN_eV": 0.94, "final-state_part_in_r²SCAN_eV": -1.15}], "in_r²SCAN": {"bader_charge_without_and_with_the_hole_e": [-1.28, -1.21], "species'_gain_of_bader_electrons_with_the_hole": 0.15, "range_of_the_like_atoms'_initial-state_shifts_from_this_one_eV": [0.0, 0.28], "correction_for_the_hole's_images_already_included_eV": 3.37}}, {"line": "Si 2p3/2", "atom": "Si6", "which_is": "surface Si bonded to Si and 2 Ge, and to N of the species", "atoms_like_it_with_itself": 1, "bond_lengths_ang": {"Si": [2.4], "Ge": [2.41, 2.5], "species N": [1.82]}, "height_over_the_clean_face's_outermost_heavy_atom_ang": -1.9, "doubt": "Its energy was slow to settle, probably as electrons drifted into a level that the hole pulls down. So every functional's value may include some or all of that transfer, and a measured line may be split, or lie higher. ", "binding_energy_eV": {"r²SCAN": 106.01, "HSE06": 106.21, "PBEsol": 105.97}, "shifts": [{"from": "the substrate's own line", "eV": {"r²SCAN": 0.7, "HSE06": 0.77, "PBEsol": 0.61}, "initial-state_part_in_r²SCAN_eV": 0.56, "final-state_part_in_r²SCAN_eV": 0.14}], "in_r²SCAN": {"bader_charge_without_and_with_the_hole_e": [1.05, 0.09], "correction_for_the_hole's_images_already_included_eV": 2.77}}, {"line": "Cl 2p3/2", "atom": "Cl7", "which_is": "surface Cl bonded to Hf of the species", "atoms_like_it_with_itself": 1, "bond_lengths_ang": {"species Hf": [2.53]}, "height_over_the_clean_face's_outermost_heavy_atom_ang": 0.0, "binding_energy_eV": {"r²SCAN": 203.45, "HSE06": 203.47, "PBEsol": 203.47}, "in_r²SCAN": {"bader_charge_without_and_with_the_hole_e": [-0.7, -0.04], "correction_for_the_hole's_images_already_included_eV": 2.96}}], "agreement_of_the_functionals": {"shifts_whose_sign_they_agree_on": 6, "shifts_whose_sign_they_disagree_on": 0, "their_mean_span": "0.10 eV, or 17% of the shifts' mean size"}, "clean_face's_top_atoms'_binding_energies_in_r²SCAN_eV": ["Cl bonded to Ge, 0.1 Å deep: 204.16", "Si bonded to Cl and 3 Ge, 2.0 Å deep: 106.12", "Cl bonded to Si, 0.1 Å deep: 204.76", "Si bonded to Cl, Si and 2 Ge, 2.1 Å deep: 106.08", "Si bonded to Cl, 2 Si and Ge, 2.1 Å deep: 106.07"], "structure": {"about": "In Å, with z along the outward normal. The atoms with lines are numbered, and the rest of the species and the slab's nearest atoms follow.", "cell_ang": [[11.067, 0.0, 0.0], [0.0, 11.067, 0.0], [0.0, 0.0, 27.0]], "atoms": ["Hf1 0.00 0.00 0.00", "N2 -0.18 1.20 -2.24", "C3 2.57 -0.78 1.64", "C4 0.10 2.64 -2.13", "N5 -0.92 1.64 0.81", "Si6 0.56 0.48 -3.74", "Cl7 0.08 -1.76 -1.82", "C -0.31 2.83 1.38", "C -2.36 1.64 1.04", "H -0.73 3.75 0.94", "H -0.48 2.89 2.46", "H 0.76 2.84 1.20", "H -2.59 1.71 2.12", "H -2.81 0.72 0.68", "H -2.86 2.48 0.55", "C -1.66 1.05 -2.28", "H -0.37 3.02 -1.22", "H 1.16 2.83 -2.07", "H -0.32 3.20 -2.98", "H -1.96 0.00 -2.26", "H -2.09 1.52 -3.18", "H -2.09 1.57 -1.43", "N 1.86 0.07 0.71", "C 2.69 1.13 0.19", "H 1.91 -1.57 2.01", "H 2.94 -0.21 2.50", "H 3.43 -1.26 1.16", "H 2.14 1.74 -0.54", "H 3.04 1.81 0.98", "H 3.57 0.74 -0.34", "C -1.06 -1.01 2.60", "N -0.85 -1.39 1.21", "C -1.29 -2.76 1.02", "H -0.71 0.01 2.79", "H -2.12 -1.07 2.88", "H -0.51 -1.69 3.27", "H -1.16 -3.08 -0.01", "H -0.73 -3.45 1.67", "H -2.36 -2.87 1.27", "Cl 3.31 3.86 -1.91", "Si 1.51 2.22 -5.09", "Ge -1.19 -0.54 -5.05", "Cl -3.23 -2.10 -2.03", "Ge 2.38 -1.23 -3.82", "Cl -2.98 4.15 -1.83", "Cl -5.28 1.03 -2.03", "Cl 3.39 -1.71 -1.95", "Ge -4.10 2.39 -5.17", "Cl 0.11 6.02 -2.10", "Ge 3.46 3.18 -3.99", "Ge -2.22 -2.48 -3.93", "Si -1.34 5.17 -5.22", "Ge -3.25 4.36 -3.98", "Si -0.43 6.87 -3.89", "Ge -2.66 0.87 -6.44", "Si 0.12 3.69 -6.38"]}, "run_times": ["the ground state of a slab in VASP, in PBEsol and then r²SCAN, with its answer to a field (117 atoms): 2,109 s on 16 vCPUs (AMD EPYC).", "the ground state of a slab in VASP, in PBEsol and then r²SCAN and then HSE06 (117 atoms): 2,578 s on 16 vCPUs (Intel Xeon).", "a core hole of a slab in VASP, in PBEsol and then r²SCAN, 7 runs (117 atoms): 495 to 1,042 s each on 16 vCPUs (AMD EPYC, Intel Xeon).", "a core hole of a slab in VASP, in PBEsol and then r²SCAN and then HSE06, 7 runs (117 atoms): 1,327 to 2,002 s each on 16 vCPUs (AMD EPYC, Intel Xeon)."]}